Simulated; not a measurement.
{"material": "amorphous Hf₅₃Ta₃₁Si₁₆ oxide", "family": "amorphous high-κ oxides", "design": {"base": "Hf", "second": "Ta", "second_percent": 31, "third": "Si", "third_percent": 16, "fourth": null, "fourth_percent": 0, "nitrogen": 0}, "nominal_atomic_percent": {"Hf": 16.8, "O": 68.3, "Si": 5.07, "Ta": 9.83}, "method": "One cell of this glass, which learned potentials quenched from the melt and DFT then relaxed. One cell's values scatter about the glass's. Springs kept the hot anions from pairing. So fast a quench leaves more disorder than a real glass has, and the composition may really crystallise or unmix. VASP then calculated the cells in r²SCAN+rVV10 at one k-point, without spin. A cell counts as relaxed if no force is over 0.15 eV/Å. A learned potential proposes how the ions follow a strain or a field, and directions in which it slides are pinned. That can leave one cell's modulus a fifth too high. The moduli are Voigt's averages, an upper bound. Neighbours are counted within 1.32 times the cation's usual distance to its three nearest anions, and their means are over the cations. The mean bond length averages each kind of bond's median. The formation energy is from the elements' crystals and molecules, whose runs had their own cutoff and k-meshes, with no correction. The electrons' responses are plain r²SCAN's. The spectrum is of independent electrons on a finer mesh, with the empty bands raised by HSE06's shift. Tauc's line is fitted where α is 30,000 to 200,000 per cm, and no gap is given where it ends well below the cells' lowest transitions. The index is at 633 nm, from ε∞ in a finite field, with that spectrum's dispersion.", "check_against_measurements": {"summary": "Against measurements on dense films and bulk glasses of oxides and oxynitrides, this method's mean error, and its root-mean-square error in a change, were: density 1% low and 5% (45 cases); Young's modulus 18% low and 21% (29 cases); index 1% high and 3% (34 cases); dielectric constant κ 3% low and 37% (76 cases); Tauc gap 13% low and 23% (31 cases, and 1 with no value). Over amorphous materials of all sorts, they were 1% high and 2% for 50 bond lengths, and 1% high and 13% for 53 coordination numbers. No formation energy or thermal conductivity was compared.", "properties": {"density": {"bar": "met", "least_change_taken_as_resolved": "12%"}, "Young's modulus": {"bar": "missed, with an error in a change of 21% (23% among films), against a bar of 11% and 64% for predicting no change", "least_change_taken_as_resolved": "26%"}, "refractive index": {"bar": "missed, with an error in a change of 4.1% among films, against a bar of 3.5% and 19% for predicting no change", "least_change_taken_as_resolved": "7%"}, "dielectric constant κ": {"bar": "missed, with an error in a change of 37% (45% among films), against a bar of 15% and 90% for predicting no change", "least_change_taken_as_resolved": "57%"}, "Tauc gap": {"bar": "missed, with an error in a change of 23%, against a bar of 9% and 39% for predicting no change", "least_change_taken_as_resolved": "26%"}, "mean bond length": {"bar": "missed, with an error in a change of 2.7% among films, against a bar of 2% and 22% for predicting no change", "least_change_taken_as_resolved": "4%"}, "mean coordination number": {"bar": "missed, with an error in a change of 13% (15% among films), against a bar of 10% and 69% for predicting no change", "least_change_taken_as_resolved": "17%"}}}, "atoms_in_the_cell": {"Hf": 17, "O": 69, "Si": 5, "Ta": 10}, "density_g_per_cm3": 7.832, "youngs_modulus_gpa": 116.683, "mean_coordination": 5.75, "mean_bond_length_angstrom": 2.013, "formation_energy_ev_per_atom": -3.375, "static_dielectric_constant": 16.91, "refractive_index": 2.024, "tauc_gap_ev": 4.99, "bulk_modulus_gpa": 101.054, "shear_modulus_gpa": 44.619, "electronic_dielectric_constant": 3.968, "hse06_gap_between_levels_at_gamma_ev": 5.078, "failures": [], "structure_from_the_learned_potential": {"cubic_cell_side_angstrom": 10.932, "positions_angstrom": {"Hf": [[7.986, 6.316, 9.936], [9.446, 5.138, 1.747], [4.692, 7.738, 9.456], [10.34, 8.61, 1.553], [3.743, 4.964, 4.223], [0.973, 2.087, 7.886], [9.211, 9.608, 9.54], [6.956, 4.473, 4.602], [3.281, 4.646, 9.925], [5.867, 0.143, 9.554], [0.715, 9.591, 6.289], [8.085, 3.414, 8.189], [5.595, 5.838, 1.279], [6.981, 9.039, 1.217], [5.319, 5.21, 7.429], [9.392, 7.436, 4.335], [2.988, 1.069, 4.269]], "O": [[6.443, 9.195, 5.738], [6.775, 4.993, 8.82], [8.555, 3.442, 1.217], [10.914, 10.174, 2.79], [1.091, 0.995, 9.497], [0.006, 9.046, 8.469], [5.622, 7.734, 2.248], [7.033, 2.408, 9.666], [6.202, 3.45, 6.554], [9.148, 5.143, 8.631], [2.762, 1.604, 7.036], [6.326, 7.514, 10.678], [2.238, 10.727, 0.492], [0.168, 4.215, 0.619], [9.749, 9.594, 5.465], [7.426, 2.867, 3.585], [10.878, 0.475, 6.987], [0.411, 6.17, 8.011], [10.451, 10.433, 0.054], [8.272, 10.105, 7.691], [10.154, 3.028, 8.875], [1.906, 10.602, 5.096], [7.594, 0.388, 4.95], [2.706, 3.367, 0.541], [5.256, 4.14, 0.006], [3.838, 6.108, 8.511], [8.577, 4.017, 5.96], [1.598, 5.931, 10.077], [10.469, 6.862, 2.535], [8.391, 5.616, 3.699], [5.956, 7.134, 7.769], [8.461, 1.708, 7.292], [6.466, 10.367, 2.608], [3.77, 2.99, 4.976], [7.583, 5.798, 1.002], [3.236, 8.886, 1.918], [0.415, 1.585, 1.151], [4.495, 9.196, 4.165], [5.666, 9.341, 8.6], [4.851, 0.82, 5.178], [8.256, 7.305, 6.032], [4.715, 1.58, 10.352], [3.505, 6.791, 3.463], [1.893, 8.05, 7.114], [10.645, 5.614, 5.19], [2.225, 4.48, 3.0], [8.548, 8.561, 2.83], [2.899, 8.606, 9.525], [6.395, 2.055, 1.299], [8.41, 7.886, 8.774], [0.606, 8.146, 0.022], [2.63, 5.493, 5.879], [8.794, 1.082, 2.229], [8.784, 8.404, 0.289], [4.928, 9.989, 0.316], [5.522, 0.972, 7.73], [4.212, 3.61, 8.187], [10.463, 3.7, 3.079], [9.808, 5.976, 10.771], [5.471, 4.786, 3.006], [9.955, 1.595, 4.703], [7.513, 10.416, 10.526], [1.396, 1.923, 3.322], [5.406, 5.573, 5.439], [0.454, 7.871, 5.084], [0.518, 3.267, 6.213], [3.736, 0.471, 2.52], [4.049, 6.32, 0.1], [1.607, 3.781, 8.928]], "Si": [[7.763, 2.364, 2.083], [3.596, 10.34, 1.273], [4.175, 8.141, 3.002], [0.853, 0.447, 0.016], [5.848, 2.633, 10.808]], "Ta": [[1.147, 6.474, 6.273], [1.295, 7.746, 9.29], [10.182, 3.758, 5.02], [10.528, 1.008, 2.944], [10.877, 4.751, 9.527], [1.4, 3.355, 1.802], [5.97, 10.441, 4.404], [4.55, 2.219, 6.823], [9.016, 0.369, 6.164], [7.25, 8.391, 7.192]]}}, "structure_relaxed_by_dft": {"cubic_cell_side_angstrom": 10.888, "positions_angstrom": {"Hf": [[7.965, 6.312, 9.919], [9.412, 5.128, 1.75], [4.674, 7.723, 9.414], [10.329, 8.546, 1.524], [3.728, 4.942, 4.205], [0.951, 2.077, 7.85], [9.172, 9.566, 9.485], [6.934, 4.484, 4.588], [3.27, 4.618, 9.888], [5.846, 0.141, 9.539], [0.707, 9.526, 6.276], [8.029, 3.417, 8.17], [5.567, 5.828, 1.276], [6.996, 8.96, 1.223], [5.256, 5.208, 7.385], [9.387, 7.421, 4.343], [2.988, 1.052, 4.267]], "O": [[6.503, 9.125, 5.61], [6.718, 4.995, 8.782], [8.501, 3.448, 1.167], [10.884, 10.096, 2.785], [1.082, 0.96, 9.442], [0.008, 8.992, 8.408], [5.578, 7.705, 2.266], [6.981, 2.379, 9.64], [6.164, 3.449, 6.53], [9.1, 5.127, 8.627], [2.727, 1.604, 6.964], [6.301, 7.481, 10.643], [2.223, 10.694, 0.507], [0.165, 4.183, 0.606], [9.688, 9.533, 5.434], [7.445, 2.889, 3.569], [10.814, 0.465, 6.961], [0.406, 6.118, 7.971], [10.398, 10.373, 0.063], [8.223, 10.073, 7.648], [10.102, 2.998, 8.834], [1.869, 10.56, 5.078], [7.557, 0.444, 4.894], [2.717, 3.351, 0.566], [5.241, 4.136, 0.021], [3.787, 6.1, 8.488], [8.529, 4.043, 5.974], [1.589, 5.898, 10.043], [10.453, 6.826, 2.539], [8.387, 5.587, 3.691], [5.883, 7.12, 7.698], [8.396, 1.723, 7.245], [6.448, 10.329, 2.556], [3.767, 2.979, 4.931], [7.562, 5.821, 1.039], [3.208, 8.855, 1.925], [0.401, 1.578, 1.147], [4.448, 9.192, 4.183], [5.687, 9.304, 8.548], [4.837, 0.82, 5.188], [8.239, 7.219, 6.021], [4.656, 1.576, 10.328], [3.449, 6.787, 3.517], [1.91, 7.99, 7.075], [10.616, 5.59, 5.135], [2.181, 4.501, 3.009], [8.519, 8.51, 2.778], [2.903, 8.623, 9.454], [6.35, 2.037, 1.322], [8.363, 7.851, 8.712], [0.636, 8.122, 10.88], [2.681, 5.422, 5.916], [8.773, 1.079, 2.214], [8.775, 8.327, 0.241], [4.892, 9.93, 0.284], [5.488, 0.968, 7.722], [4.181, 3.597, 8.167], [10.41, 3.67, 3.046], [9.79, 5.975, 10.744], [5.443, 4.766, 2.993], [9.923, 1.597, 4.697], [7.496, 10.354, 10.497], [1.404, 1.91, 3.314], [5.398, 5.584, 5.401], [0.472, 7.833, 5.068], [0.49, 3.288, 6.203], [3.763, 0.477, 2.514], [4.02, 6.318, 0.101], [1.607, 3.734, 8.918]], "Si": [[7.744, 2.362, 2.062], [3.587, 10.3, 1.266], [4.135, 8.12, 3.024], [0.84, 0.437, 0.017], [5.8, 2.617, 10.787]], "Ta": [[1.164, 6.4, 6.236], [1.328, 7.703, 9.217], [10.101, 3.731, 4.991], [10.5, 0.983, 2.939], [10.835, 4.72, 9.512], [1.394, 3.342, 1.814], [5.957, 10.419, 4.348], [4.529, 2.21, 6.79], [8.963, 0.369, 6.139], [7.214, 8.35, 7.141]]}}, "run_times": ["melt and quench on the learned potential PET-MAD-S 1.6 (with VASP's single points, to correct its pressure), 6 runs (101 atoms): 4,132 to 9,710 s each on 4 vCPUs (AMD EPYC, Intel Xeon).", "r²SCAN+rVV10 relaxation in VASP, 6 runs (101 atoms): 442 to 1,073 s each on 16 vCPUs (AMD EPYC).", "r²SCAN response to a field in VASP, 4 runs (101 atoms): 1,699 to 2,437 s each on 16 vCPUs (AMD EPYC).", "r²SCAN+rVV10 force constants in VASP, 4 runs (101 atoms): 706 to 883 s each on 16 vCPUs (AMD EPYC).", "r²SCAN+rVV10 elastic constants in VASP, 6 runs (101 atoms): 1,020 to 2,670 s each on 16 vCPUs (AMD EPYC, Intel Xeon).", "HSE06 levels in VASP, 4 runs (101 atoms): 205 to 265 s each on 16 vCPUs (AMD EPYC).", "r²SCAN optical spectrum in VASP, 4 runs (101 atoms): 554 to 1,136 s each on 16 vCPUs (AMD EPYC, Intel Xeon)."]}